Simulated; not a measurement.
{"formula": "BaGaSnH", "space_group": "P3m1", "property": "point defect", "of": {"defect": "interstitial Sn"}, "method": {"name": "DD-RSH-CAM supercell at one k-point, with the atoms held where r²SCAN left them after a search in PBEsol, and corrected for its size", "program": "VASP 6.6.1, with our DFT code for the band gap and the permittivities, and pydefect 0.10.1 for the correction"}, "notes": ["Charges from +4 to −2 were calculated, in a supercell of 48 atoms whose images lie 10.6 Å apart. There, at one mean-value k-point, away from Γ, VASP relaxed 40 defect structures with PBEsol, and then, with r²SCAN, the best at each charge that the defect held. A relaxation stops, often at its first step in the second functional, once it is predicted to gain under 4 meV more in the first or 8 meV in the second, and that gain is counted. One that runs out of steps may have up to 50 meV left. The size correction (after Kumagai and Oba) uses a static permittivity of 16 to 22 by axis. Across a direct gap of only 0.55 eV that permittivity may be too large, and so the correction too small.", "VASP then ran DD-RSH-CAM on seven of the defect's structures and on the perfect cell, with the atoms held. Those are the states that were stable in r²SCAN or might become so, and the hybrid hasn't tested any other charge. The valence-band top is the perfect cell's highest level, moved by r²SCAN's step from its k-point to the true top, and the gap of 0.8 eV is DD-RSH-CAM's by our DFT code. These values leave out spin–orbit coupling, which narrows the ground state's gap by 0.13 eV. DD-RSH-CAM's share of exact exchange falls from 100% at short range to 6% at long range, which is the inverse of the crystal's electronic permittivity, and is half way between at 0.4 Å.", "The remaining notes are on the crystal's structure and ground state.", "With spin–orbit coupling a gap in r²SCAN is usually too narrow, so it needn't be nearer the real one than the gap without."], "caution": "Some of these results are doubtful; see the notes after them.", "values": {"host_band_gap_eV": 0.82}, "structure": {"cell": {"a": 4.561, "c": 5.387}, "sites": [["Ba", "1a", 0, 0, 0], ["Ga", "1b", "1/3", "2/3", 0.4172], ["Sn", "1c", "2/3", "1/3", 0.5419], ["H", "1b", "1/3", "2/3", 0.0985]], "relaxed_in": "r²SCAN", "starting_structure": "a calculated one from the Materials Project"}, "ground_state": {"method": "r²SCAN", "program": "our DFT code", "energy_above_hull_meV_per_atom": 0, "magnetic_order": "none"}, "notes_on_the_results": {"notes": ["The study in r²SCAN has these doubts. At a charge of +4, but for the move of the valence-band top to HSE06's, holes are bound hardly more deeply than in the perfect crystal, if at all, and may lie on the host. So that charge isn't counted. A separate search, for the crystal's doping limits, found this defect lower, with a formation energy at the valence-band top of 5.13 eV at a charge of −1. So which charges are stable isn't settled, nor is any level or energy that this undercuts. Whether a charge more positive than +2 is stable isn't known, since that turns on an energy that this method can't give. The hybrid ran only on its structures, so a level beside a charge of +4, +2, +1, 0 and −1 isn't settled here either.", "A carrier is widely spread in the hybrid. In so small a cell its exchange with itself and the size correction then make its level too deep, so that isn't settled.", "As the Fermi level rises through the gap, the defect's charge seems to go from +4 to +2, then +1, then 0. (+4/+2) isn't settled, and came out 0.12 eV above the valence-band top and 0.70 eV below the conduction-band bottom. It takes more than one electron at once, but there the charge +3 lies 0.03 eV higher, so near that a negative U isn't shown. (+2/+1) isn't settled, and came out 0.62 eV above the valence-band top and 0.19 eV below the conduction-band bottom. (+1/0) isn't settled: at a charge of 0, a further electron may well be held like the one before it, but this method can't show by how much. It isn't known whether the defect can turn negative.", "Counting from the valence-band top, the study from r²SCAN's energies, in HSE06's gap of 0.8 eV, has (+4/+2) at 0.07 eV; (+2/+1) shallow, about 0.01 eV from the conduction-band bottom by a hydrogen-like model; (+1/0) shallow, under 0.01 eV from the conduction-band bottom by a hydrogen-like model. That puts (+4/+2) 0.75 eV below HSE06's conduction-band bottom. Not all of that study's levels are settled.", "At a charge of +2, it has 1 Ga at 2.69 Å, 3 Sn at 3.01 to 3.06 Å and 3 Ba at 3.22 to 3.25 Å, and one H atom has moved 3.0 Å away from it. At a charge of +1, with one unpaired electron, it has 1 Ga at 2.69 Å, 3 Sn at 3.01 to 3.04 Å and 3 Ba at 3.21 to 3.26 Å, and one H atom has moved 3.0 Å away from it. At a charge of +4, it has 1 Ga at 2.72 Å, 3 Sn at 2.97 to 3.02 Å and 3 Ba at 3.19 to 3.22 Å, and one H atom has moved 3.0 Å away from it.", "At a charge of +1 a carrier has a wide orbital, which in so small a cell gains up to 0.12 eV too much by exchange with itself, so it may be bound that much less.", "That near the valence-band top, and at so high a charge, (+4/+2) may not lie in the gap at all, given the error of the correction for the cell's size.", "These further numbers aren't settled. By DD-RSH-CAM's own states, at +4, +3, +2, +1, 0, −1 and −2, (+1/0) lies 0.06 eV inside the conduction band. The energy of so spread an electron depends on the cell. At its one k-point, the perfect crystal's lowest empty level lies 0.44 eV above the conduction-band bottom, and the electron gains up to 0.12 eV by exchange with itself.", "Each charge's spin was chosen at a k-point that splits degenerate levels, and in PBEsol unless another came close there, so a higher one may be the true one. Only its likeliest places were calculated, so a lower one may have been missed. At a charge of +2, +1 and +4 it has pushed one H so far that it may have taken that atom's site, and left that atom as the interstitial. The two may then cost less apart. Only the nearest neighbours are listed, so longer bonds may be left out.", "The remaining notes are on the crystal's structure and ground state.", "At its size, the gap in r²SCAN is typically 20 to 40% too narrow, by our tests, and can be under half the real one."], "on_the_method": {"known_error": "This sort of defect wasn't checked systematically, but donors' levels deeper than 0.1 eV were 0.4 eV from measured ones on average, and anion vacancies' 0.2 eV."}}, "run_times": {"this_property": ["Our DFT code, r²SCAN DFPT permittivity and Born charges with their ground state (4 atoms, 448 k-points, 1,183-point k-mesh for the density and further k-points of its own for the field's response): 24 s on 16 vCPUs (AMD EPYC).", "Our DFT code, RPA@r²SCAN dielectric matrix at one q-point with its ground state (4 atoms, 9 k-points, 871 empty bands, 150 eV screening cutoff): 53 s on 4 vCPUs (Intel Xeon).", "Our DFT code, DD-RSH-CAM single point (4 atoms, 144 k-points): 34 s on 16 vCPUs (Intel Xeon).", "Our DFT code, r²SCAN single point (4 atoms, 5×5×5 k-mesh): 6 s on 4 vCPUs (Intel Xeon).", "Our DFT code, HSE06 single point (4 atoms, 144 k-points): 18 s on 16 vCPUs (Intel Xeon).", "Our DFT code, r²SCAN single point with band energies (4 atoms, 243 k-points, bands at 4 k-points): 8 s on 4 vCPUs (Intel Xeon).", "Our DFT code, r²SCAN DFPT Γ-point phonons, permittivity and Born charges with their ground state (4 atoms, 448 k-points, 1,183-point k-mesh for the density and further k-points of its own for the field's response): 34 s on 16 vCPUs (AMD EPYC).", "pydefect, finite-size charge corrections, 43 runs: 2 to 4 s each on 4 vCPUs, summing to 1.7 min.", "Its runs, timed or not, include those on the perfect crystal, and the semilocal search for the defect's structures."]}}